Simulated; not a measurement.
{"formula": "C8H10N2", "space_group": "P2_1/c", "property": "phonon spectrum", "method": {"name": "harmonic phonons by finite displacements in r²SCAN+rVV10", "program": "The DFT code for the forces and phonopy 4.13 for the interpolation, with our own scripts for the force constants and sums", "known_error": "In our tests of r²SCAN on insulators without moments, the highest optical frequency at Γ, without any longitudinal shift, was typically 1.3% from the measured one (91 crystals) and the entropy at 298 K 1.2% (62), with nine in ten within about 6 and 4%, but one soft polar mode was 30% too low."}, "notes": ["The force constants are from frozen waves at 8 distinct wavevectors, on a superlattice that is at least 12 Å across.", "The LO–TO splitting is from Born charges and ε∞ found by perturbation theory with r²SCAN.", "The sums over the modes are given whether or not the crystal survives to each temperature, and leave out anharmonicity and thermal expansion.", "The low modes, which move whole molecules or free atoms against one another, weren't tested against measurement.", "An instability between the calculated wavevectors could be missed, as could a weak one to a uniform strain.", "The Debye temperature is that of a Debye spectrum with the same mean frequency, and can lie far from the usual one, which rests on the sound waves.", "The dispersion's lines are in the reciprocal axes of the conventional cell, and run from Γ up to the wave that doubles the primitive cell. A point with * is interpolated, which is least sure for the lowest branches, and can make a real mode imaginary. At ζ = 0 the longitudinal modes have their shift for that direction. Only the lowest and the highest modes are listed, and … stands for the rest.", "Wavevectors q are in the reciprocal axes of the conventional cell.", "The remaining notes are on the crystal's structure and ground state.", "In a crystal of molecules, the gap in r²SCAN+rVV10 was typically 35 to 45% narrower than by G₀W₀ in our tests."], "caution": "Some of these results are doubtful; see the notes after them.", "values": {"has_imaginary_modes": null, "highest_frequency_cm-1": 3092, "optical_frequencies_at_gamma_cm-1": [49, 64, 89, 95, 99, 106, 113, 122, 128, 133, 136, 144, 153, 183, 194, 198, 205, 260, 267, 299, 300, 315, 323, 384, 387, 446, 447, 499, 500, 537, 540, 542, 542, 572, 575, 601, 603, 779, 783, 806, 807, 867, 871, 912, 922, 929, 935, 974, 976, 982, 984, 1042, 1044, 1070, 1071, 1073, 1076, 1086, 1087, 1120, 1122, 1143, 1143, 1241, 1246, 1255, 1262, 1273, 1286, 1290, 1296, 1313, 1325, 1327, 1329, 1332, 1335, 1340, 1345, 1356, 1360, 1384, 1385, 1386, 1390, 1463, 1463, 1473, 1474, 1489, 1490, 1492, 1500, 2288, 2290, 2290, 2292, 3014, 3015, 3015, 3015, 3025, 3025, 3033, 3033, 3034, 3034, 3036, 3036, 3080, 3081, 3081, 3081, 3088, 3089, 3090, 3092], "frequencies_at_zone_boundary_cm-1": {"q = (0, 0, 1/2)": [39, 39, 58, 58, 79, 79, 99, 99, 104, 104, 127, 127, 131, 131, 157, 157, 189, 189, 195, 195, 264, 264, 297, 297, 320, 320, 384, 384, 446, 446, 499, 499, 537, 537, 545, 545, 573, 573, 601, 601, 781, 781, 807, 807, 869, 869, 917, 917, 931, 931, 975, 975, 984, 984, 1044, 1044, 1070, 1070, 1075, 1075, 1086, 1086, 1120, 1120, 1143, 1143, 1242, 1242, 1258, 1258, 1281, 1281, 1294, 1294, 1320, 1320, 1327, 1327, 1332, 1332, 1343, 1343, 1358, 1358, 1384, 1384, 1388, 1388, 1463, 1463, 1473, 1473, 1489, 1489, 1497, 1497, 2289, 2289, 2292, 2292, 3015, 3015, 3015, 3015, 3025, 3025, 3033, 3033, 3034, 3034, 3036, 3036, 3080, 3080, 3081, 3081, 3088, 3088, 3091, 3091], "q = (0, 1/2, 0)": [45, 45, 55, 55, 87, 87, 99, 99, 101, 101, 112, 112, 138, 138, 147, 147, 192, 192, 200, 200, 265, 265, 300, 300, 319, 319, 385, 385, 446, 446, 500, 500, 538, 538, 542, 542, 573, 573, 602, 602, 781, 781, 807, 807, 869, 869, 916, 916, 932, 932, 974, 974, 983, 983, 1044, 1044, 1067, 1067, 1076, 1076, 1086, 1086, 1121, 1121, 1143, 1143, 1243, 1243, 1258, 1258, 1280, 1280, 1296, 1296, 1320, 1320, 1327, 1327, 1336, 1336, 1342, 1342, 1358, 1358, 1384, 1384, 1389, 1389, 1462, 1462, 1473, 1473, 1490, 1490, 1497, 1497, 2289, 2289, 2291, 2291, 3014, 3014, 3015, 3015, 3025, 3025, 3033, 3033, 3034, 3034, 3036, 3036, 3080, 3080, 3081, 3081, 3088, 3088, 3091, 3091], "q = (1/2, 1/2, 1/2)": [57, 57, 60, 60, 74, 74, 100, 100, 111, 111, 123, 123, 128, 128, 139, 139, 192, 192, 204, 204, 259, 259, 301, 301, 319, 319, 387, 387, 446, 446, 498, 498, 538, 538, 541, 541, 574, 574, 602, 602, 782, 782, 812, 812, 866, 866, 914, 914, 930, 930, 978, 978, 982, 982, 1045, 1045, 1070, 1070, 1072, 1072, 1086, 1086, 1124, 1124, 1146, 1146, 1238, 1238, 1260, 1260, 1279, 1279, 1294, 1294, 1319, 1319, 1331, 1331, 1334, 1334, 1344, 1344, 1357, 1357, 1386, 1386, 1388, 1388, 1463, 1463, 1473, 1473, 1491, 1491, 1496, 1496, 2289, 2289, 2292, 2292, 3014, 3014, 3016, 3016, 3026, 3026, 3030, 3030, 3034, 3034, 3037, 3037, 3080, 3080, 3082, 3082, 3089, 3089, 3090, 3090], "q = (1/2, 0, 1/2)": [59, 59, 61, 61, 78, 78, 91, 91, 111, 111, 120, 120, 128, 128, 137, 137, 194, 194, 203, 203, 260, 260, 299, 299, 320, 320, 387, 387, 445, 445, 498, 498, 538, 538, 542, 542, 574, 574, 602, 602, 782, 782, 812, 812, 866, 866, 915, 915, 930, 930, 977, 977, 982, 982, 1045, 1045, 1070, 1070, 1073, 1073, 1086, 1086, 1124, 1124, 1146, 1146, 1238, 1238, 1260, 1260, 1280, 1280, 1295, 1295, 1318, 1318, 1328, 1328, 1335, 1335, 1343, 1343, 1357, 1357, 1385, 1385, 1388, 1388, 1463, 1463, 1475, 1475, 1490, 1490, 1495, 1495, 2289, 2289, 2292, 2292, 3014, 3014, 3016, 3016, 3026, 3026, 3030, 3030, 3034, 3034, 3037, 3037, 3079, 3079, 3082, 3082, 3089, 3089, 3090, 3090], "q = (0, 1/2, 1/2)": [61, 61, 72, 72, 78, 78, 98, 98, 103, 103, 113, 113, 129, 129, 161, 161, 186, 186, 200, 200, 264, 264, 299, 299, 319, 319, 385, 385, 446, 446, 499, 499, 538, 538, 545, 545, 572, 572, 601, 601, 781, 781, 807, 807, 869, 869, 916, 916, 931, 931, 975, 975, 984, 984, 1043, 1043, 1070, 1070, 1074, 1074, 1086, 1086, 1120, 1120, 1144, 1144, 1243, 1243, 1258, 1258, 1282, 1282, 1295, 1295, 1318, 1318, 1330, 1330, 1333, 1333, 1342, 1342, 1358, 1358, 1385, 1385, 1388, 1388, 1462, 1462, 1473, 1473, 1490, 1490, 1496, 1496, 2290, 2290, 2291, 2291, 3015, 3015, 3015, 3015, 3025, 3025, 3033, 3033, 3034, 3034, 3036, 3036, 3080, 3080, 3081, 3081, 3088, 3088, 3091, 3091], "q = (1/2, 1/2, 0)": [62, 62, 67, 67, 87, 87, 96, 96, 105, 105, 115, 115, 132, 132, 157, 157, 187, 187, 196, 196, 259, 259, 300, 300, 321, 321, 387, 387, 445, 445, 497, 497, 537, 537, 544, 544, 573, 573, 601, 601, 782, 782, 812, 812, 866, 866, 914, 914, 929, 929, 978, 978, 983, 983, 1043, 1043, 1067, 1067, 1075, 1075, 1087, 1087, 1124, 1124, 1146, 1146, 1240, 1240, 1259, 1259, 1278, 1278, 1296, 1296, 1319, 1319, 1328, 1328, 1335, 1335, 1344, 1344, 1357, 1357, 1383, 1383, 1390, 1390, 1462, 1462, 1474, 1474, 1490, 1490, 1496, 1496, 2290, 2290, 2291, 2291, 3014, 3014, 3016, 3016, 3026, 3026, 3030, 3030, 3034, 3034, 3037, 3037, 3080, 3080, 3082, 3082, 3089, 3089, 3090, 3090], "q = (1/2, 0, 0)": [63, 64, 72, 74, 77, 77, 78, 96, 103, 106, 109, 123, 128, 142, 159, 163, 177, 182, 192, 209, 253, 264, 293, 306, 316, 324, 386, 388, 445, 446, 497, 497, 533, 542, 544, 544, 570, 576, 600, 602, 780, 784, 811, 812, 864, 867, 910, 919, 927, 931, 978, 978, 983, 983, 1042, 1043, 1069, 1071, 1073, 1074, 1085, 1088, 1122, 1126, 1145, 1146, 1236, 1242, 1259, 1260, 1273, 1284, 1291, 1298, 1314, 1322, 1327, 1328, 1329, 1338, 1344, 1344, 1355, 1359, 1385, 1385, 1386, 1389, 1462, 1465, 1474, 1475, 1490, 1491, 1491, 1498, 2289, 2290, 2291, 2294, 3014, 3014, 3015, 3016, 3026, 3027, 3030, 3030, 3034, 3034, 3037, 3038, 3079, 3080, 3082, 3082, 3088, 3089, 3090, 3091]}, "dispersion_cm-1": {"(ζ, 0, 0)": {"ζ = 0": [0, 0, 0, 49, 64, 89, 95, 99, 107, 113, 122, 128, 134, 136, 145, 153, 183, "…", 3081, 3088, 3089, 3090, 3092], "ζ = 1/4*": [34, 37, 56, 62, 70, 83, 99, 105, 105, 107, 119, 127, 128, 130, 147, "…", 3082, 3088, 3089, 3090, 3091], "ζ = 1/2": [63, 64, 72, 74, 77, 77, 78, 96, 103, 106, 109, 123, 128, 142, 159, "…", 3082, 3088, 3089, 3090, 3091]}, "(0, ζ, 0)": {"ζ = 0": [0, 0, 0, 49, 64, 89, 95, 99, 107, 113, 122, 128, 133, 137, 144, 173, 183, "…", 3081, 3088, 3089, 3090, 3092], "ζ = 1/4*": [24, 30, 48, 58, 62, 86, 96, 100, 110, 110, 117, 124, 127, 140, 144, "…", 3081, 3088, 3089, 3091, 3091], "ζ = 1/2": [45, 45, 55, 55, 87, 87, 99, 99, 101, 101, 112, 112, 138, 138, 147, 147, 192, 192, 200, 200, 265, 265, 300, 300, 319, 319, 385, 385, 446, 446, "…", 3036, 3036, 3080, 3080, 3081, 3081, 3088, 3088, 3091, 3091]}, "(0, 0, ζ)": {"ζ = 0": [0, 0, 0, 49, 64, 89, 95, 99, 107, 113, 122, 128, 134, 136, 153, 153, 183, "…", 3081, 3088, 3089, 3090, 3092], "ζ = 1/4*": [22, 29, 46, 50, 71, 89, 93, 98, 107, 114, 117, 129, 134, 136, 151, "…", 3081, 3088, 3089, 3090, 3091], "ζ = 1/2": [39, 39, 58, 58, 79, 79, 99, 99, 104, 104, 127, 127, 131, 131, 157, 157, 189, 189, 195, 195, 264, 264, 297, 297, 320, 320, 384, 384, 446, 446, "…", 3036, 3036, 3080, 3080, 3081, 3081, 3088, 3088, 3091, 3091]}}, "density_of_states": {"bin_width_cm-1": 200, "percent_of_modes": [16, 8, 8, 3, 10, 10, 18, 7, 0, 0, 0, 3, 0, 0, 0, 17]}, "mean_frequency_cm-1": 1233, "mean_frequency_by_element_cm-1": {"C": 827, "H": 1702, "N": 513}, "debye_temperature_of_the_mean_frequency_K": 2365, "widest_gap_cm-1": 788, "branch_groups": [{"branches": 20, "range_cm-1": [0, 209], "kinetic_energy_percent": {"C": 53, "N": 38}}, {"branches": 2, "range_cm-1": [253, 268], "kinetic_energy_percent": {"H": 50, "C": 49}}, {"branches": 2, "range_cm-1": [293, 306], "kinetic_energy_percent": {"C": 58, "H": 21, "N": 21}}, {"branches": 2, "range_cm-1": [315, 324], "kinetic_energy_percent": {"C": 59, "N": 32}}, {"branches": 2, "range_cm-1": [383, 388], "kinetic_energy_percent": {"C": 57, "H": 38}}, {"branches": 2, "range_cm-1": [445, 447], "kinetic_energy_percent": {"C": 74, "H": 25}}, {"branches": 2, "range_cm-1": [497, 501], "kinetic_energy_percent": {"H": 49, "C": 45}}, {"branches": 4, "range_cm-1": [533, 545], "kinetic_energy_percent": {"C": 82}}, {"branches": 2, "range_cm-1": [570, 576], "kinetic_energy_percent": {"C": 69, "N": 21}}, {"branches": 2, "range_cm-1": [600, 603], "kinetic_energy_percent": {"C": 87}}, {"branches": 2, "range_cm-1": [779, 784], "kinetic_energy_percent": {"C": 67, "H": 31}}, {"branches": 2, "range_cm-1": [806, 812], "kinetic_energy_percent": {"H": 66, "C": 34}}, {"branches": 2, "range_cm-1": [864, 871], "kinetic_energy_percent": {"C": 59, "H": 38}}, {"branches": 4, "range_cm-1": [910, 936], "kinetic_energy_percent": {"H": 54, "C": 43}}, {"branches": 4, "range_cm-1": [974, 984], "kinetic_energy_percent": {"C": 65, "H": 28}}, {"branches": 2, "range_cm-1": [1042, 1045], "kinetic_energy_percent": {"C": 51, "H": 47}}, {"branches": 4, "range_cm-1": [1067, 1078], "kinetic_energy_percent": {"H": 55, "C": 41}}, {"branches": 2, "range_cm-1": [1085, 1088], "kinetic_energy_percent": {"C": 76, "H": 24}}, {"branches": 2, "range_cm-1": [1120, 1126], "kinetic_energy_percent": {"C": 63, "H": 37}}, {"branches": 2, "range_cm-1": [1143, 1146], "kinetic_energy_percent": {"C": 59, "H": 41}}, {"branches": 2, "range_cm-1": [1236, 1246], "kinetic_energy_percent": {"H": 73, "C": 27}}, {"branches": 2, "range_cm-1": [1255, 1262], "kinetic_energy_percent": {"H": 71, "C": 29}}, {"branches": 4, "range_cm-1": [1273, 1298], "kinetic_energy_percent": {"H": 75, "C": 25}}, {"branches": 8, "range_cm-1": [1313, 1345], "kinetic_energy_percent": {"H": 78, "C": 21}}, {"branches": 2, "range_cm-1": [1355, 1360], "kinetic_energy_percent": {"H": 77, "C": 23}}, {"branches": 4, "range_cm-1": [1383, 1390], "kinetic_energy_percent": {"H": 67, "C": 33}}, {"branches": 2, "range_cm-1": [1462, 1465], "kinetic_energy_percent": {"H": 92}}, {"branches": 2, "range_cm-1": [1473, 1475], "kinetic_energy_percent": {"H": 92}}, {"branches": 4, "range_cm-1": [1489, 1500], "kinetic_energy_percent": {"H": 93}}, {"branches": 4, "range_cm-1": [2288, 2294], "kinetic_energy_percent": {"C": 61, "N": 39}}, {"branches": 4, "range_cm-1": [3014, 3016], "kinetic_energy_percent": {"H": 93}}, {"branches": 8, "range_cm-1": [3025, 3038], "kinetic_energy_percent": {"H": 94}}, {"branches": 8, "range_cm-1": [3079, 3092], "kinetic_energy_percent": {"H": 91}}], "zero_point_energy_meV_per_atom": 229.3, "vibrational_free_energy_meV_per_atom": {"50 K": 229, "100 K": 228, "200 K": 223, "298 K": 215, "600 K": 174, "1000 K": 85}, "vibrational_entropy_J_per_K_mol_atoms": {"50 K": 1.1, "100 K": 3.0, "200 K": 6.3, "298 K": 9.2, "600 K": 17.0, "1000 K": 25.5}, "isochoric_heat_capacity_J_per_K_mol_atoms": {"50 K": 1.9, "100 K": 3.7, "200 K": 6.1, "298 K": 8.4, "600 K": 14.3, "1000 K": 18.7}, "isochoric_specific_heat_at_298_K_J_per_g_K": 1.25, "mean_on_site_force_constant_N_per_m": {"C": 811, "H": 226, "N": 645}, "rms_displacement_along_one_axis_at_298_K_Å": null, "rms_displacement_along_one_axis_at_0_K_Å": null, "rms_displacement_by_axis_at_298_K_Å": null}, "structure": {"cell": {"a": 6.477, "b": 6.722, "c": 8.714, "beta": 116.28}, "sites": [["C", "4e", 0.0514, 0.0495, 0.2292], ["C", "4e", 0.2876, 0.0722, 0.359], ["C", "4e", 0.3021, 0.0374, 0.5381], ["C", "4e", 0.4518, 0.5664, 0.8251], ["H", "4e", 0.1871, 0.1412, 0.5589], ["H", "4e", 0.243, 0.6136, 0.0442], ["H", "4e", 0.3351, 0.2275, 0.3524], ["H", "4e", 0.3979, 0.7203, 0.8267], ["H", "4e", 0.4399, 0.5364, 0.6982], ["N", "4e", 0.1379, 0.5314, 0.3717]], "relaxed_in": "r²SCAN+rVV10", "starting_structure": "a measured one from the Crystallography Open Database"}, "ground_state": {"method": "r²SCAN+rVV10", "program": "dft", "energy_above_hull_meV_per_atom": 176, "magnetic_order": "none"}, "notes_on_the_results": {"notes": ["The optical frequencies at Γ are without the shift of the longitudinal modes, which takes none above the highest.", "The zone's boundary is listed only where a wave doubles the cell. The softest mode there has 63% of its kinetic energy on C and 29% on N, and moves the atoms mostly along b.", "A mode at Γ or on the zone's boundary is too soft, beside the calculation's noise, to be sure of its frequency or that it's real, so the displacements are unsettled and may be far off, and the sums at 50 to 200 K are less sure than the rest.", "The remaining notes are on the crystal's structure and ground state.", "Its volume ends 9% smaller than in the measured structure from which it began. The calculation leaves out thermal and zero-point expansion."]}, "run_times": {"this_property": ["r²SCAN+rVV10 single point, 274 runs: from 5 s (40 atoms, 32 k-points) to 36 s (80 atoms, 16 k-points) on 16 vCPUs, summing to 74 min.", "r²SCAN DFPT permittivity and Born charges with their ground state (40 atoms, 24 k-points, further k-points of its own for the field's response): 15 s on 16 vCPUs (Intel Xeon).", "phonopy, phonon spectrum and thermal properties from given force constants (40 atoms): 18 s on 4 vCPUs (AMD EPYC).", "phonopy, phonon density of states from given force constants (40 atoms): 7 s on 4 vCPUs (AMD EPYC).", "phonopy, phonon dispersion from given force constants (40 atoms): 3 s on 4 vCPUs (AMD EPYC).", "Together these used 20 vCPU-hours."]}}